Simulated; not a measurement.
{"formula": "Cs2PaI5F", "space_group": "I4mm", "property": "electric field gradients and quadrupole couplings", "method": {"name": "r²SCAN+rVV10", "program": "dft", "known_error": "In our tests on 74 crystals, none a known magnet or with a U, 83 quadrupole couplings lay typically 10% from the measured ones, but small ones can be far off, and in four salts with nearly degenerate d orbitals Fe's Mössbauer splittings were mostly 1.6 to 3 times too large."}, "notes": ["The gradients are for atoms at rest. Vzz is the tensor's principal value of largest size. A coupling is the size of eQVzz/h, for the isotope's tabulated quadrupole moment Q (Stone, IAEA, INDC(NDS)-0833, 2021). A site's number counts its element's sites in the structure's order.", "Spin–orbit coupling is left out, which can move the gradients at and beside Pa and I. In our tests it moved some heavy elements' by next to nothing, and Bi's in Bi₂Se₃ by over half.", "The gradients are those of the magnetic state, whose order, uneven filling of the orbitals or slight distortion can give a site a gradient or an asymmetry that the structure's symmetry forbids. Where it makes a site's atoms differ, the largest is given. An NQR line leaves out the hyperfine field of that order, which would split it.", "The remaining notes are on the crystal's structure and ground state.", "Few compounds of Pa have been made, so a missing competing phase is likelier than usual.", "A partly filled 5f shell has several states in r²SCAN, and a calculation can end in one that is up to 0.1 eV per atom above the lowest, with another gap and another ranking of the magnetic orders.", "r²SCAN puts the filled 5f levels of protactinium too high and the empty ones too low, so the real gap may be much wider than r²SCAN's, as it was by 1.5 to 2 eV in our tests of three dioxides.", "With spin–orbit coupling a gap in r²SCAN+rVV10 is usually too narrow, so it needn't be nearer the real one than the gap without.", "r²SCAN+rVV10 can choose the wrong magnetic order, or give one to a crystal that really has none."], "caution": "The crystal's structure or ground state is in some doubt; see the notes after the results.", "values": {"sites": {"Cs": {"Vzz_1e21_V_per_m2": 2.14, "asymmetry": 0.18, "isotope": "133Cs", "quadrupole_coupling_size_MHz": 0.177, "highest_NQR_line_MHz": 0.038}, "Pa": {"Vzz_1e21_V_per_m2": null}, "I1": {"Vzz_1e21_V_per_m2": 4.97, "asymmetry": 0.0, "Vzz_axis": "along c (towards a neighbouring Pa)", "isotope": "127I", "quadrupole_coupling_size_MHz": 82.7, "highest_NQR_line_MHz": 24.8}, "I2": {"Vzz_1e21_V_per_m2": 7.22, "asymmetry": 0.56, "Vzz_axis": "at 13° to its shortest bond (to Pa)", "isotope": "127I", "quadrupole_coupling_size_MHz": 120, "highest_NQR_line_MHz": 34.2}, "F": {"Vzz_1e21_V_per_m2": 0.32, "asymmetry": 0.0}}}, "structure": {"cell": {"a": 8.542, "c": 11.087}, "sites": [["Cs", "4b", 0, 0.5, 0], ["Pa", "2a", 0, 0, 0.2427], ["I", "2a", 0, 0, 0.514], ["I", "8c", 0.2533, 0.2533, 0.2514], ["F", "2a", 0, 0, 0.0567]], "relaxed_in": "r²SCAN+rVV10", "starting_structure": "a calculated one from the Alexandria database"}, "ground_state": {"method": "r²SCAN+rVV10", "program": "dft", "energy_above_hull_meV_per_atom": 48, "magnetic_order": "antiferromagnetic", "kind_of_order_is_decided_in_this_method": false}, "notes_on_the_results": {"notes": ["In 10²¹ V/m², Vzz comes out as −33.5 (asymmetry 0.00) at Pa. That isn't given as a value, since the f shell may be partly filled, and this calculation can't be relied on for which of its orbitals are filled.", "By Löwdin's projections, I1's p orbital along the axis of Vzz holds 1.69 electrons, and the two across it 1.78 each on average; I2's p orbital along the axis of Vzz holds 1.70 electrons, and the two across it 1.78 each on average. These counts move charge from anions to cations, so they compare only between sites with like neighbours, and to about 0.03 electron. In our tests an imbalance of under 0.2 electron followed the gradient poorly.", "The remaining notes are on the crystal's structure and ground state.", "The ground state's moments on protactinium are the spins alone, without the orbital moments that spin–orbit coupling brings. The real moments on protactinium, and their order, may be quite different, or they may vanish.", "The magnetic order is undecided, since the lowest states are too close to rank with confidence. The spins lie 8.2 Å or more apart and hardly couple, so they would be paramagnetic at all but the lowest temperatures.", "The gap depends on the order: in r²SCAN+rVV10 and on the same k-points, another state, with a net moment of 1.0 μB per formula unit, has a gap that is 0.06 eV narrower."]}, "run_times": {"this_property": ["r²SCAN+rVV10 single point with electric field gradients (18 atoms, 64 k-points, spin-polarised): 73 s on 16 vCPUs (Intel Xeon).", "r²SCAN+rVV10 single point (18 atoms, 64 k-points, spin-polarised): 2.6 min on 16 vCPUs (Intel Xeon).", "Together these used 62 vCPU-minutes."]}}